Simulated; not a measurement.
{"formula": "Cr4ZnC2P", "space_group": "P-6m2", "property": "magnetic ground state among collinear orders", "method": {"name": "r²SCAN", "program": "dft", "known_error": "On metals of V to Ni other than oxides and halides in our tests, it told rightly whether a magnet has a net moment or is an antiferromagnet in 82 of 96, made strong magnets' net moments 14% too large on average, and gave moments to 13 of 22 that have no magnetic order. Its competing phases and elements may have used any of our builds. Put on one zero, their energies agreed within 0.13 meV per atom in nine of ten, but about one magnetic run in fifty ended in another state."}, "notes": ["The moments are spins alone, and a site's is that within a sphere whose radius is about 0.4 of its atom's shortest bond.", "A label such as Cr1 counts that element's sites, in the structure's order.", "r²SCAN puts the magnetic metals Cr, Fe and Co too low in energy beside many of their compounds, so one that has been made can seem unstable, most of all where that element is among its competing phases.", "Plain r²SCAN's moments in the antiferromagnetic metals that we tested were about right where the measured ones are large, but 1 to 2 μB too high where those are about 2 μB or less. Plain r²SCAN also gives moments, small or large, to many metals that have no magnetic order."], "caution": "Some of these results are doubtful; see the notes after them.", "values": {"magnetic_order": "antiferromagnetic", "kind_of_order_is_decided_in_this_method": true, "net_moment_μB_per_formula_unit": 0.0, "site_moments_μB": {"Cr1": [1.89, -1.89], "Cr2": [1.85, -1.85], "C": [0.04, -0.04], "P": [0.11, -0.11]}, "list_of_orders": [{"order": "the ground state's order (spins opposed in all of the Cr1–Cr2 pairs at 2.70 Å, none of the Cr1–Cr1 pairs at 3.33 Å and all of the Cr2–Cr2 pairs at 4.21 Å)", "energy_meV_per_magnetic_atom": -125}, {"order": "spins opposed in all of the Cr1–Cr2 pairs at 2.70 Å, none of the Cr1–Cr1 pairs at 3.33 Å and none of the Cr2–Cr2 pairs at 4.21 Å", "energy_meV_per_magnetic_atom": -117}, {"order": "spins opposed in all of the Cr1–Cr2 pairs at 2.70 Å, all of the Cr1–Cr1 pairs at 3.33 Å and all of the Cr2–Cr2 pairs at 4.21 Å", "energy_meV_per_magnetic_atom": -105}, {"order": "parallel spins", "energy_meV_per_magnetic_atom": 0}]}, "structure": {"cell": {"a": 3.024, "c": 11.654}, "sites": [["Cr", "2g", 0, 0, 0.357], ["Cr", "2h", "1/3", "2/3", 0.1805], ["Zn", "1a", 0, 0, 0], ["C", "2i", "2/3", "1/3", 0.2632], ["P", "1d", "1/3", "2/3", 0.5]], "relaxed_in": "r²SCAN", "starting_structure": "a calculated one from the Open Quantum Materials Database"}, "ground_state": {"method": "r²SCAN", "program": "dft", "energy_above_hull_meV_per_atom": 93}, "notes_on_the_results": {"notes": ["By their coarse meshes of k-points, the list's energies can be several meV off.", "Spins are opposed in all of the Cr1–Cr2 pairs at 2.70 Å and in none of the Cr1–Cr1 pairs at 3.02 Å.", "This is the lowest state found from 32 collinear starts. The list's distances and energies, per Cr, are from rougher runs with fewer k-points, on one structure close to the final one. With the two compared states relaxed and with the full k-points, this state lies 91 meV per Cr below parallel spins. The list leaves out further states, from −44 up."]}}